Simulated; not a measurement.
{"formula": "KLiAg2Cl6", "space_group": "P1", "property": "plasma frequency and Fermi velocity", "method": {"name": "r²SCAN+rVV10", "program": "The DFT code and BoltzTraP2 26.3.1", "known_error": "In our tests on 28 metals, its plasma frequencies missed the measured ones by 13% in the median and were mostly too high, most of all in the magnets Fe and FeSn, at 1.7 and 2.6 times the measured."}, "notes": ["BoltzTraP2 interpolated the bands from 3404 irreducible k-points. The sums over the Fermi surface are at 300 K, without spin–orbit coupling. The plasma frequency is Drude's, unscreened. All electrons are taken to have one mean free path λ, which isn't calculated. Correlations that make electrons heavier are left out."], "caution": "Some of these results are doubtful; see the notes after them.", "values": {"plasma_frequency_eV": 0.57, "rms_fermi_velocity_1e5_m_per_s": 1.99, "resistivity_times_mean_free_path_1e-16_ohm_m2": 339, "lowest_plasma_frequency_eV": 0.33, "highest_plasma_frequency_eV": 0.86, "resistivity_times_mean_free_path_along_best_axis_1e-16_ohm_m2": 173, "resistivity_times_mean_free_path_along_worst_axis_1e-16_ohm_m2": 735}, "structure": {"cell": {"a": 6.676, "b": 6.83, "c": 6.787, "alpha": 63.65, "beta": 67.52, "gamma": 65}, "sites": [["K", "1a", 0, 0, 0], ["Li", "1a", 0.424, 0.6985, 0.4309], ["Ag", "1a", 0.3182, 0.2634, 0.1851], ["Ag", "1a", 0.8085, 0.7284, 0.6991], ["Cl", "1a", -0.031, 0.4671, 0.0328], ["Cl", "1a", 0.0536, 0.9657, 0.5537], ["Cl", "1a", 0.1893, 0.5223, 0.3904], ["Cl", "1a", 0.4751, 0.9576, 0.0228], ["Cl", "1a", 0.5959, 0.0152, 0.4185], ["Cl", "1a", 0.5899, 0.4867, 0.771]], "relaxed_in": "r²SCAN+rVV10", "starting_structure": "a calculated one from the Alexandria database"}, "ground_state": {"method": "r²SCAN+rVV10", "program": "dft", "energy_above_hull_meV_per_atom": 40, "magnetic_order": "none"}, "notes_on_the_results": {"notes": ["The plasma frequency is 0.86 eV at 7° from [1−11], 0.37 at 13° from [10−1] and 0.33 at 19° from b, with a root mean square of 0.57. On their own k-mesh, these sums have 0.076 states per eV and atom at the Fermi level.", "The resistivity times λ is 173 × 10⁻¹⁶ Ω m² at 8° from [1−11], 585 at 6° from [10−1] and 735 at 14° from b, with a harmonic mean of 339.", "In this method it has few carriers, whose number rests on a slight overlap of the bands, so these figures are only rough.", "The remaining notes are on the crystal's structure and ground state.", "The ground state's bands, in r²SCAN+rVV10, touch or overlap only slightly, and that functional can close a real gap."]}, "run_times": {"this_property": ["r²SCAN+rVV10 single point with band energies, 9 runs (10 atoms, 210 k-points): from 26 s (bands at 1,184 k-points) to 81 s (bands at 1,135 k-points) on 16 vCPUs, summing to 7.2 min.", "BoltzTraP2, band interpolation and Boltzmann transport, 3 runs (10 atoms, 2 bands): from 2 s (172 irreducible k-points) to 7 s (1,184 irreducible k-points) on 4 vCPUs (AMD EPYC), summing to 12 s.", "BoltzTraP2, band interpolation and Boltzmann transport (10 atoms, 2 bands, 3,404 irreducible k-points): 17 s on 32 vCPUs (AMD EPYC).", "Together these used 2.1 vCPU-hours."]}}